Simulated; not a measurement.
{"formula": "CaAgAu2Ga2", "space_group": "P-3m1", "property": "orbital make-up of the electronic states", "method": {"name": "r²SCAN, with Löwdin's projections of the states", "program": "our DFT code", "known_error": "In our tests on 61 crystals, our DFT code and VASP agreed within 0.05 eV on a centre and 1 point on a share nine times in ten, but another choice of orbitals often changes a share by 10 to 60% of itself, and typically moves a centre by 0.1 eV, or by 0.3 for an early metal's d and 0.7 for a metal's p."}, "notes": ["Our DFT code projects the states on free atoms' orbitals, made orthogonal by Löwdin's method, and our own script averages over energy, so counts and shares are approximate.", "A shell's centre is the mean energy of the middle 80% of its filled states, over all its element's atoms, and its marks are the means around their 10% and 90% points. Its count includes its share of the bonds, so a formally empty shell has one too.", "Energies are from the Fermi level, and states are counted down to −12 eV, or −17 for Ga 4s and Ga 4p. A shell may have gaps between its marks, so its centre is a mean and needn't be a level. Weight in a distant band can pull a mark far out, and the centre too.", "Densities of states are of both spins, and are converged to about 5%, except beside narrow peaks and in dips. Those at the Fermi level are averaged over about 0.1 eV, so beside a steep edge they take in its tail.", "The rest of the states lies in shells that aren't named, such as most elements' outer s, or in no orbital, as between the atoms. Most metals' empty p shells aren't projected on, so their neighbours' counts and shares take in part of that weight.", "The empty d shell of Ca is projected on for the shares, and not for the counts.", "The d shell of Ca is wide enough to take in part of the neighbours' states, so its weight at the Fermi level can be too high.", "These states are calculated without spin–orbit coupling, which would split Au 5d."], "values": {"filled_shells": {"Ag 4d": {"electrons_per_atom": 9.8, "centre_eV": -5.05, "lower_mark_eV": -6.4, "upper_mark_eV": -3.9}, "Au 5d": {"electrons_per_atom": 9.6, "centre_eV": -5.13, "lower_mark_eV": -6.4, "upper_mark_eV": -4.0}, "Ga 4s": {"electrons_per_atom": 1.5, "centre_eV": -6.44, "lower_mark_eV": -9.0, "upper_mark_eV": -1.5}, "Ga 4p": {"electrons_per_atom": 2.6, "centre_eV": -3.21, "lower_mark_eV": -6.8, "upper_mark_eV": -0.5}}, "states_at_the_fermi_level_per_eV_per_atom": 0.3, "mean_states_per_eV_per_atom_in_ranges_from_the_fermi_level": {"−1.5 to 0 eV": 0.34, "−0.3 to 0 eV": 0.31, "0 to 0.3 eV": 0.31, "0 to 1.5 eV": 0.34}, "shares_at_the_fermi_level_percent": {"Ga 4p": 51, "Ca 3d": 15, "Au 5d": 9, "Ga 4s": 7, "Ag 4d": 3, "the rest": 15}, "states_at_the_fermi_level_per_eV_per_atom_of_its_element": {"Ca 3d": 0.27, "Ag 4d": 0.057, "Au 5d": 0.079, "Ga 4s": 0.062, "Ga 4p": 0.47}}, "structure": {"cell": {"a": 4.463, "c": 6.825}, "sites": [["Ca", "1a", 0, 0, 0], ["Ag", "1b", 0, 0, 0.5], ["Au", "2d", "1/3", "2/3", 0.2865], ["Ga", "2d", "1/3", "2/3", 0.7053]], "relaxed_in": "r²SCAN", "starting_structure": "a calculated one from the Alexandria database"}, "ground_state": {"method": "r²SCAN", "program": "our DFT code", "energy_above_hull_meV_per_atom": 18, "magnetic_order": "none"}, "notes_on_the_results": {"notes": ["Within 1.5 eV of the Fermi level the density of states, per eV and atom and averaged over about 0.1 eV, is highest (0.39) at −0.75 eV. Within 1.5 eV of the Fermi level it is lowest (0.30) at +0.05 eV."]}, "run_times": {"this_property": ["Our DFT code, r²SCAN single point with density of states, 2 runs (6 atoms, 405 k-points, 2,890-point k-mesh for the density of states): 12 s each on 16 vCPUs (AMD EPYC).", "Of these, the runs added for the analysis of the shells (methods run: r²SCAN) used 3.2 vCPU-minutes.", "Of these, the runs added for the analysis of the Fermi level (methods run: r²SCAN) used 3.2 vCPU-minutes.", "A calculation may also rest on runs that weren't added for it."]}}